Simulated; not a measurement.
{"formula": "La2Cu2Ga", "space_group": "Immm", "property": "electric field gradients and quadrupole couplings", "method": {"name": "r²SCAN", "program": "dft", "known_error": "In our tests on 74 crystals, 83 quadrupole couplings of various elements lay typically 10% from the measured ones, and within 25% four times in five, though small ones can be far off."}, "notes": ["The gradients are for atoms at rest. Vzz is the tensor's principal value of largest size. A coupling is the size of eQVzz/h, for the isotope's tabulated quadrupole moment Q (Stone, IAEA, INDC(NDS)-0833, 2021)."], "caution": "Some of these results are doubtful; see the notes after them.", "values": {"sites": {"La": {"Vzz_1e21_V_per_m2": 7.75, "asymmetry": 0.26, "isotope": "139La", "quadrupole_coupling_size_MHz": 38.6, "highest_NQR_line_MHz": 8.21}, "Cu": {"Vzz_1e21_V_per_m2": 5.08, "asymmetry": 0.07, "Vzz_axis": "along c", "isotope": "63Cu", "quadrupole_coupling_size_MHz": 27.0, "highest_NQR_line_MHz": 13.5}, "Ga": {"Vzz_1e21_V_per_m2": 0.5, "asymmetry": 0.62, "isotope": "69Ga", "quadrupole_coupling_size_MHz": 2.05, "highest_NQR_line_MHz": 1.09}}}, "structure": {"cell": {"a": 4.333, "b": 5.51, "c": 9.197}, "sites": [["La", "4i", 0, 0, 0.303], ["Cu", "4g", 0, 0.2586, 0], ["Ga", "2b", 0, 0.5, 0.5]], "relaxed_in": "r²SCAN", "starting_structure": "a calculated one from the Alexandria database"}, "ground_state": {"method": "r²SCAN", "program": "dft", "energy_above_hull_meV_per_atom": 48, "magnetic_order": "none", "kind_of_order_is_decided_in_this_method": false}, "notes_on_the_results": {"notes": ["By Löwdin's projections, Cu's d orbitals hold 9.69 electrons, and dxy + dx²−y² − (dxz + dyz)/2 − dz² is +0.01, with z along the axis of Vzz. These counts move charge from anions to cations, so they compare only between sites with like neighbours, and to about 0.03 electron. A positive imbalance makes Vzz more positive, but uneven p orbitals, which aren't counted, often outweigh it.", "At La and Ga, a coarser mesh of k-points may change the gradient by up to a quarter, or by 0.04 × 10²¹ V/m² where it is small.", "The remaining notes are on the crystal's structure and ground state.", "Learned potentials relaxed some other structures of this formula and put them higher, and DFT didn't calculate them, so one may still be lower.", "The magnetic order is undecided, since the lowest states are too close to rank with confidence."]}, "run_times": {"this_property": ["r²SCAN single point with electric field gradients (5 atoms, 3,645 k-points): 21 s on 16 vCPUs (AMD EPYC).", "r²SCAN single point with electric field gradients (5 atoms, 1,944 k-points): 31 s on 4 vCPUs (AMD EPYC).", "r²SCAN single point (5 atoms, 864 k-points): 28 s on 4 vCPUs (AMD EPYC).", "Together these used 9.5 vCPU-minutes."]}}